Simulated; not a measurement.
{"material": "amorphous Hf₅₁Sr₃₀Zr₁₉ oxide", "nominal_atomic_percent": {"Hf": 18.89, "O": 62.96, "Sr": 11.11, "Zr": 7.04}, "how_its_cells_were_made": "The learned potential PET-MAD-S 1.6 cooled 6 melts of about 100 atoms (starting temperature 4400 to 4500 K) at 96 to 290 K/ps, with its pressure corrected to DFT's, to 45% of their starting temperature, and then to 300 K in a few ps. VASP, in r²SCAN+rVV10 without spin, then relaxed each glass's atoms and volume at 0 K. Springs kept the hot anions from pairing. So fast a quench leaves more disorder than a real glass has, and the composition may really crystallise or unmix.", "cell": "Number 6 of 6. One cell's values scatter about the glass's.", "atoms_in_the_cell": {"Hf": 19, "O": 63, "Sr": 11, "Zr": 7}, "structure": {"method": "A learned potential's quench, last relaxed in r²SCAN+rVV10 by our DFT code.", "cubic_cell_side_angstrom": 11.093, "positions_angstrom": {"Hf": [[7.36, 3.26, 5.07], [1.9, 8.83, 9.92], [8.92, 0.9, 7.14], [5.12, 8.49, 9.89], [10.01, 6.4, 9.81], [9.42, 8.61, 4.05], [2.16, 6.08, 7.89], [2.73, 2.68, 5.73], [0.79, 0.57, 8.97], [3.08, 7.13, 1.69], [1.74, 5.17, 4.08], [10.78, 2.51, 4.05], [5.58, 5.52, 0.25], [4.84, 4.88, 6.74], [7.87, 3.71, 8.3], [6.87, 10.49, 4.47], [10.96, 7.1, 1.63], [6.64, 2.4, 10.87], [11.08, 3.68, 7.52]], "O": [[10.35, 10.67, 7.75], [10.05, 1.24, 5.56], [11.0, 5.71, 7.08], [2.39, 10.02, 5.28], [9.73, 7.85, 0.17], [0.38, 10.16, 10.29], [3.32, 7.74, 8.96], [5.56, 10.24, 2.77], [3.58, 5.74, 0.29], [7.79, 10.56, 6.37], [9.56, 4.52, 9.08], [3.89, 1.36, 4.83], [0.74, 7.15, 9.24], [5.14, 10.19, 5.38], [3.91, 5.27, 8.45], [8.97, 7.58, 8.73], [10.69, 1.75, 2.23], [1.51, 1.62, 7.16], [6.36, 9.64, 11.06], [5.08, 6.78, 6.2], [8.71, 10.45, 3.24], [6.26, 6.92, 10.06], [8.04, 5.11, 4.3], [5.07, 1.19, 10.25], [3.6, 9.59, 10.9], [1.53, 8.01, 0.65], [10.94, 9.45, 5.22], [8.27, 3.11, 1.02], [1.97, 10.17, 8.21], [5.72, 9.36, 8.29], [1.47, 1.66, 10.43], [2.81, 4.9, 6.02], [0.08, 8.75, 2.82], [1.25, 1.17, 4.4], [9.23, 3.82, 6.38], [7.04, 5.56, 1.7], [10.08, 5.33, 0.69], [2.6, 3.47, 3.71], [6.54, 1.16, 1.4], [9.14, 7.4, 5.71], [8.77, 2.83, 3.55], [0.72, 3.62, 5.57], [10.31, 2.03, 8.49], [0.33, 6.7, 4.54], [7.34, 8.49, 4.16], [7.33, 2.22, 6.81], [4.16, 2.84, 7.17], [5.17, 3.55, 0.64], [6.83, 1.44, 4.19], [6.69, 4.21, 9.83], [2.79, 9.07, 2.88], [9.2, 0.52, 0.45], [6.86, 4.87, 7.07], [5.1, 7.26, 1.59], [1.37, 4.34, 8.75], [3.1, 6.7, 3.78], [3.5, 0.61, 2.0], [1.93, 7.53, 6.43], [7.71, 1.78, 9.18], [5.53, 4.05, 4.8], [9.27, 6.96, 2.82], [1.44, 5.89, 2.12], [10.67, 4.52, 3.52]], "Sr": [[5.81, 6.46, 3.93], [3.32, 3.29, 9.88], [4.74, 2.67, 2.88], [7.33, 8.17, 1.57], [10.78, 8.25, 7.27], [1.05, 10.97, 1.5], [5.46, 0.75, 7.58], [3.85, 8.83, 6.83], [10.46, 2.88, 10.96], [8.9, 9.83, 10.04], [7.15, 7.64, 7.12]], "Zr": [[8.75, 4.71, 2.28], [1.6, 8.32, 4.4], [0.78, 0.04, 5.92], [3.8, 10.69, 3.82], [9.85, 5.58, 5.3], [8.53, 1.16, 2.13], [4.99, 10.97, 0.78]]}}, "density": {"method": "The volume that VASP's r²SCAN+rVV10 gave after the learned potential's quench.", "known_error": "It was 4% from the measured density (root mean square) in 45 oxide glasses and dense films.", "g_per_cm3": 7.3}, "thermal_conductivity": {"method": "Calculated by the harmonic theory of Allen and Feldman, in r²SCAN+rVV10 without spin, by our plane-wave PAW DFT code. That relaxed the cell's atoms again at its volume, to 0.003 eV/Å, and found its force constants by perturbation theory, at 500 eV and Γ. They were interpolated to 4×4×4 wavevectors, with the long-ranged forces of the Born charges. A mode's diffusivity sums its couplings to the others by the heat flux, and we gave that sum's delta function a Gaussian's standard deviation of 1 meV, which is four spacings of the lower half of the modes. The modes have Bose–Einstein statistics, and the structure is frozen at every temperature. Anharmonicity, the long free paths of sound waves, any electrons' heat and a film's interfaces are left out.", "known_error": "It usually reads low, and it failed its check on films. For about 55 bulk oxide glasses at room temperature, it gave a median 0.8 of the measured value, and 0.65 to 1.1 for eight in ten. About a quarter of those were measured as diffusivities, which we multiplied by our own heat capacities. For 19 oxide and nitride films the median was 0.8 too, but that range was 0.5 to 1.6, and it predicted the changes between one laboratory's films no better than assuming none. In–Zn and In–Ga–Zn oxides read 0.45 to 0.75, and no oxide of Hf or Zr could be checked. Other temperatures are nearly unchecked, and the cold values can be much lower still, as Si₃N₄'s was at 100 K.", "cautions": ["Some of these results are doubtful; see the notes after them."], "at_300_k_w_per_m_k": 0.741, "along_x_y_and_z_at_300_k_w_per_m_k": [0.731, 0.771, 0.72], "by_temperature_w_per_m_k": {"100 K": 0.391, "150 K": 0.525, "200 K": 0.624, "250 K": 0.692, "300 K": 0.741, "400 K": 0.799, "500 K": 0.831, "600 K": 0.85}, "notes_on_the_results": {"cautions": ["In this cell, some interpolated modes away from Γ are imaginary, and are left out."]}}, "dielectric_response": {"method": "Perturbation theory in r²SCAN+rVV10 by our DFT code, on a shifted 2×2×2 mesh, with the ions' part from the harmonic modes at Γ. One soft mode can dominate that part in a cell.", "known_error": "These weren't themselves checked against measurements. In 356 oxide cells both constants were a median 2% above those of a method in VASP, whose static constant erred by about 25% against measured oxides. That one was 1.6 to 1.8 times too high for five of nine films with much La or Zr, and only 0.4 to 0.6 of the four highest measured constants, those of Nb₂O₅, SrTa₂O₆, LaLuO₃ and a bismuth borate.", "electronic_dielectric_constant": 4.03, "static_dielectric_constant": 24.8, "mean_born_charges_e": {"Hf": 4.67, "O": -2.41, "Sr": 2.61, "Zr": 4.9}}, "notes_on_the_results": {"remarks": ["1 of the 6 melts showed Bragg peaks at first, and ended amorphous only when cooled again, faster."]}, "run_times": ["r²SCAN+rVV10 relaxation, perturbation theory with a field and Allen–Feldman sums in our DFT code (100 atoms): 745 s on 16 vCPUs (AMD EPYC)."]}